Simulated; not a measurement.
{"formula": "AgTeSe", "space_group": "P1", "property": "band gap", "method": {"name": "HSE06, without phonons or spin–orbit coupling, but for the values that name the coupling", "program": "dft", "known_error": "In our tests on 80 compounds of Cu or Ag, HSE06 missed the measured gap by 0.35 eV on average, and was usually too narrow."}, "notes": ["The change that spin–orbit coupling makes to the gap is from HSE06 made self-consistent with it.", "Coordinates of k are in the reciprocal axes of the conventional cell."], "caution": "The crystal's structure or ground state is in some doubt; see the notes after the results.", "structure": {"cell": {"a": 6.091, "b": 5.914, "c": 6.514, "alpha": 105.29, "beta": 100.85, "gamma": 120.59}, "sites": [["Ag", "1a", 0, 0, 0], ["Ag", "1a", 0.4094, 0.6968, 0.2391], ["Te", "1a", 0.6636, 0.137, 0.8215], ["Te", "1a", 0.934, 0.4844, 0.3109], ["Se", "1a", 0.2255, 0.7601, 0.8561], ["Se", "1a", 0.9228, 0.924, 0.3716]], "relaxed_in": "r²SCAN+rVV10", "starting_structure": "a calculated one from the Alexandria database"}, "values": {"band_gap_eV": 0.77, "gap_type": "indirect", "valence_top_at": "zone-boundary point k = (0, 0.5, −0.5)", "conduction_bottom_at": "zone-boundary point k = (0, 0.5, 0)", "least_direct_gap_eV": 0.88, "least_direct_gap_at": "zone-boundary point k = (0, 0.5, −0.5)", "band_gap_with_spin_orbit_eV": 0.75, "least_direct_gap_with_spin_orbit_eV": 0.85}, "ground_state": {"method": "r²SCAN+rVV10", "program": "dft", "energy_above_hull_meV_per_atom": 110, "band_gap_eV": 0.35, "band_gap_with_spin_orbit_eV": 0.34, "magnetic_order": "none"}, "notes_on_the_results": {"notes": ["The coupling changes the ground state's gap by at most a third, and on average narrows its direct gaps by under a third of the least one, so the bands are taken not to be inverted by it.", "The remaining notes are on the crystal's structure and ground state.", "The crystal's relaxation moved far from the starting structure.", "Another structure of this formula, one from Alexandria in space group R3m, lies 62 meV per atom below the crystal."]}, "run_times": {"this_property": ["HSE06 single point with band energies, 3 runs (6 atoms): from 14 s (36 k-points, bands at 9 k-points) to 39 s (100 k-points, bands at 9 k-points) on 16 vCPUs, summing to 68 s.", "HSE06 single point, 3 runs (6 atoms): from 15 s (36 k-points) to 31 s (100 k-points) on 16 vCPUs (Intel Xeon), summing to 65 s.", "HSE06+SOC single point with band energies (6 atoms, 4×4×4 k-mesh, bands at 2 k-points): 6.3 min on 16 vCPUs (Intel Xeon).", "Together these used 2.3 vCPU-hours."]}}